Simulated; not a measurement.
{"material": "amorphous SiO₂/largely crystalline HfO₂ with an oxide layer of 75% Ba and 25% Ti", "family": "dipole layers between amorphous silica and largely crystalline hafnia", "design": {"dopant": "Ba", "codopant": "Ti", "share": 25}, "added_cations_1e14_per_cm2": {"Ba": 5.44, "Ti": 1.81}, "method": "Learned potentials made this structure. NEP89 quenched the two films, and PET-MAD relaxed them, and then, with every mass set to 25 u, melted the middle of the stack at 5000 K, held it at 3200 K for 4.5 ps, cooled it to 1400 K in 9 ps and then to 100 K, and relaxed it. r²SCAN at 500 eV (PAW, Γ point, dipole correction) then relaxed it for up to 12 steps, towards 0.12 eV/Å. Atoms tagged 0 stayed where the potentials put them, and those tagged 2 moved as one body. The undoped stacks' and crystalline oxides' values were calculated beforehand in the DFT code, with the same PAW files. A threshold shift is the vacuum step of a blank, which is the same stack with a layer of HfO₂, less this stack's.", "check_against_measurements": "This method missed its check: for six elements, differences between mean shifts were 0.32 V off, where 0.25 was allowed and predicting no change gives 0.44. That supports a large change's direction, and not its size. The other quantities are unchecked. No measured shift was compared for Ba. Measured with Ti alone, in other stacks: about +0.25 V for 1 nm of its oxide (Maeng et al., Applied Physics Letters 96, 082905, 2010).", "limits": "There is no silicon channel, gate metal or fixed charge, and the layer was put at the interface by hand. The potentials have no explicit long-range electrostatics. PET-MAD's energies favour large dipoles more than r²SCAN's do, so it probably exaggerates differences between layers. The slab's free faces can set its gap. The melt's height is fixed by an assumed volume for each oxide, which the added thickness mostly repeats.", "note": "This is one small glass. Its step scatters from glass to glass by 0.6 to 1.2 V, depending on the layer, so only the mean of many is a prediction. A state's shares are as the DFT code divides it among the atoms, and another division would give other shares.", "zero_of_the_shifts": "The blank only adds HfO₂ to HfO₂, which should shift nothing, yet its vacuum step lies 0.26 ± 0.05 V from that of the stack with no layer, for an unknown cause. So the zero of these shifts is unsure by about that much, and those from the blank were mostly more negative than the measured ones.", "threshold_shift_of_all_cells_V": {"mean": -1.033, "standard_error": 0.081, "cells": 127, "mean_from_the_stack_with_no_layer": -0.768}, "r2SCAN": {"vacuum_step_hafnia_less_silica_eV": -0.626, "slab_gap_eV": 3.035, "highest_filled_state_shares": {"Si": 0.0, "O": 0.93, "Hf": 0.04, "Ti": 0.0, "Ba": 0.02}, "lowest_empty_state_shares": {"Si": 0.02, "O": 0.2, "Hf": 0.02, "Ti": 0.76, "Ba": 0.01}, "threshold_shift_V": -1.349, "largest_force_left_eV_per_angstrom": 0.054, "dopants": {"Ba": {"effective_coordination_number": 5.29, "oxygen_bond_angstrom": 2.682, "share_of_its_oxygens_on_Si": 0.6, "share_of_its_oxygens_on_Hf": 0.44}, "Ti": {"effective_coordination_number": 4.75, "oxygen_bond_angstrom": 1.911, "share_of_its_oxygens_on_Si": 0.3, "share_of_its_oxygens_on_Hf": 0.7}}, "Si_O_Si_bridges": 42, "oxygens_on_one_Si": 12, "O_O_bonds": 0}, "structure_from_the_learned_potentials": {"cell_angstrom": [10.5, 10.5, 30.0], "elements": "Si Si O O O Si O Si Si O O Si O O Si O O O O O O Si O O Si Si Si Si O O O Si O O O O Si O Si O O O O O Si O O O Si O O Si O Si O O Si O O O Si O Si O O O O O Si O Si O O O O Hf O Hf O Hf O O Hf O Hf Hf O O Hf O O O Hf O Hf O Hf O O O Hf O Hf O Hf Hf O Hf O O O O O O O O O O O O Hf O O O O Hf Hf O O Hf O O O Hf Hf Hf O Hf O O Hf O O O O Ti Ba O O Ba Ba Ba Ba O O O O O Ba Ti O O", "tags": "011011000100011110110110101111011001110111111100100100111010000011000100212111112222122221121212211111221112212111212121221212121222212221112211111111111111111111", "positions_angstrom": [[5.265, 9.789, 6.471], [7.584, 5.754, 9.507], [4.487, 6.186, 14.877], [4.364, 3.748, 6.875], [8.59, 5.107, 10.625], [0.071, 0.264, 17.579], [2.082, 4.79, 7.526], [4.171, 7.804, 8.484], [0.012, 1.104, 7.198], [3.317, 9.538, 12.13], [4.382, 6.175, 8.203], [0.307, 8.926, 6.206], [2.952, 1.602, 7.68], [1.006, 0.753, 11.97], [0.867, 7.728, 13.002], [9.42, 1.513, 13.354], [6.378, 5.426, 12.506], [5.263, 8.869, 7.848], [9.116, 0.108, 11.136], [7.472, 8.914, 12.197], [6.665, 4.502, 8.996], [3.298, 8.055, 11.472], [1.794, 2.933, 9.415], [0.81, 10.486, 6.309], [8.852, 9.01, 11.432], [8.231, 9.89, 6.443], [0.867, 4.802, 13.214], [5.455, 6.062, 11.335], [2.993, 4.228, 15.776], [1.489, 8.603, 14.16], [0.596, 0.721, 8.696], [6.208, 3.876, 12.917], [0.9, 10.022, 18.812], [3.448, 6.298, 5.835], [4.139, 8.991, 5.544], [10.032, 8.472, 12.445], [2.614, 0.544, 11.804], [6.219, 2.991, 11.448], [2.056, 1.378, 9.014], [0.509, 4.659, 11.646], [1.845, 7.422, 11.717], [0.352, 6.305, 13.663], [6.481, 6.722, 10.255], [4.851, 3.776, 13.832], [9.929, 4.181, 10.555], [3.457, 1.478, 12.736], [1.498, 8.148, 5.415], [10.365, 4.466, 9.002], [9.957, 1.3, 11.849], [6.758, 9.815, 5.784], [2.825, 8.132, 7.626], [5.68, 3.592, 9.935], [8.307, 6.558, 8.295], [2.994, 7.885, 6.018], [3.801, 8.193, 9.964], [2.866, 0.626, 10.175], [3.692, 4.858, 14.47], [8.932, 0.849, 6.834], [0.146, 3.779, 14.233], [9.318, 9.075, 5.517], [3.603, 5.219, 7.096], [0.397, 2.699, 7.087], [4.455, 2.186, 7.482], [5.073, 0.924, 6.645], [4.7, 4.77, 10.59], [9.691, 2.606, 10.892], [5.297, 2.321, 8.881], [10.45, 8.149, 7.624], [1.056, 3.74, 8.196], [4.459, 7.095, 12.077], [9.045, 8.014, 8.454], [8.076, 9.159, 7.876], [2.112, 5.7, 24.525], [3.773, 9.812, 18.957], [9.108, 5.7, 24.522], [8.986, 8.467, 19.175], [0.589, 4.284, 18.911], [3.991, 6.028, 20.422], [7.39, 7.288, 18.708], [7.321, 0.764, 20.504], [9.101, 2.89, 24.581], [2.107, 0.449, 24.531], [0.359, 1.741, 24.159], [0.363, 0.488, 22.576], [6.41, 0.878, 16.603], [9.115, 9.579, 23.062], [9.113, 0.451, 24.533], [0.358, 3.214, 22.773], [3.86, 6.99, 24.158], [9.092, 1.901, 20.682], [7.396, 9.784, 19.245], [5.61, 8.14, 24.585], [7.33, 5.924, 20.381], [5.606, 0.449, 24.518], [2.24, 8.37, 18.898], [7.368, 0.482, 22.575], [2.111, 4.327, 23.054], [7.263, 4.504, 18.835], [9.126, 4.525, 20.722], [2.068, 9.9, 20.979], [5.476, 3.169, 19.112], [5.495, 9.859, 20.896], [9.105, 4.325, 23.056], [7.346, 5.736, 22.575], [8.985, 3.196, 19.081], [3.716, 0.653, 20.44], [5.346, 0.544, 15.022], [5.603, 4.329, 23.058], [2.112, 2.892, 24.582], [5.719, 7.132, 20.676], [2.11, 8.142, 24.584], [2.166, 4.569, 20.952], [4.101, 7.299, 18.789], [5.541, 1.825, 20.596], [7.364, 8.46, 22.773], [9.301, 9.765, 20.842], [5.605, 5.698, 24.536], [0.179, 7.246, 18.809], [3.848, 0.48, 22.57], [5.824, 9.554, 17.248], [5.611, 9.571, 23.054], [5.603, 2.89, 24.582], [2.129, 7.002, 20.46], [3.861, 8.456, 22.765], [5.543, 2.649, 17.093], [3.855, 1.74, 24.151], [0.318, 5.933, 20.395], [3.857, 3.204, 22.757], [5.612, 4.564, 20.855], [7.359, 6.989, 24.16], [0.363, 8.46, 22.763], [0.364, 5.737, 22.57], [7.353, 3.21, 22.763], [0.338, 0.662, 20.497], [0.363, 6.993, 24.153], [2.112, 9.578, 23.056], [3.864, 5.733, 22.574], [5.61, 8.696, 19.122], [0.815, 0.6, 16.224], [9.061, 7.034, 20.71], [7.356, 1.743, 24.154], [9.115, 8.14, 24.585], [3.803, 4.569, 18.977], [10.243, 1.616, 18.474], [9.171, 8.212, 10.047], [8.935, 2.831, 14.872], [9.614, 9.734, 14.772], [8.157, 1.306, 15.67], [9.371, 9.658, 17.422], [2.99, 1.787, 15.304], [0.898, 5.702, 16.508], [6.498, 5.055, 16.325], [5.976, 0.409, 12.543], [3.614, 2.138, 18.958], [8.934, 3.776, 16.415], [2.097, 7.907, 17.052], [2.494, 4.885, 13.336], [1.868, 1.992, 20.593], [3.852, 8.576, 15.451], [2.268, 3.467, 19.495], [7.424, 3.485, 13.914], [7.35, 1.959, 18.786]]}, "structure_after_r2SCAN": {"cell_angstrom": [10.5, 10.5, 30.0], "elements": "Si Si O O O Si O Si Si O O Si O O Si O O O O O O Si O O Si Si Si Si O O O Si O O O O Si O Si O O O O O Si O O O Si O O Si O Si O O Si O O O Si O Si O O O O O Si O Si O O O O Hf O Hf O Hf O O Hf O Hf Hf O O Hf O O O Hf O Hf O Hf O O O Hf O Hf O Hf Hf O Hf O O O O O O O O O O O O Hf O O O O Hf Hf O O Hf O O O Hf Hf Hf O Hf O O Hf O O O O Ti Ba O O Ba Ba Ba Ba O O O O O Ba Ti O O", "tags": "011011000100011110110110101111011001110111111100100100111010000011000100212111112222122221121212211111221112212111212121221212121222212221112211111111111111111111", "positions_angstrom": [[5.265, 9.789, 6.471], [7.588, 5.75, 9.51], [4.469, 5.852, 14.884], [4.364, 3.748, 6.875], [8.584, 5.088, 10.621], [0.042, -0.182, 17.38], [2.082, 4.79, 7.526], [4.171, 7.804, 8.484], [0.012, 1.104, 7.198], [3.305, 9.5, 12.084], [4.382, 6.175, 8.203], [0.307, 8.926, 6.206], [2.952, 1.602, 7.68], [1.047, 0.777, 11.873], [0.954, 7.652, 12.935], [9.447, 1.362, 13.293], [6.399, 5.347, 12.546], [5.263, 8.869, 7.848], [9.18, 0.065, 11.024], [7.642, 8.907, 12.307], [6.665, 4.502, 8.996], [3.349, 8.007, 11.473], [1.794, 2.93, 9.413], [0.81, 10.486, 6.309], [8.941, 8.989, 11.407], [8.231, 9.89, 6.443], [0.835, 4.73, 13.164], [5.495, 6.021, 11.381], [2.955, 3.825, 15.658], [1.571, 8.551, 14.064], [0.596, 0.721, 8.696], [6.235, 3.774, 12.881], [0.961, 9.611, 18.547], [3.448, 6.298, 5.835], [4.139, 8.991, 5.544], [10.183, 8.441, 12.31], [2.648, 0.513, 11.743], [6.272, 2.944, 11.395], [2.056, 1.378, 9.014], [0.52, 4.631, 11.59], [1.933, 7.291, 11.666], [0.375, 6.257, 13.604], [6.51, 6.708, 10.304], [4.858, 3.567, 13.72], [9.913, 4.155, 10.538], [3.507, 1.437, 12.664], [1.498, 8.148, 5.415], [10.365, 4.466, 9.002], [9.987, 1.252, 11.778], [6.758, 9.815, 5.784], [2.825, 8.132, 7.626], [5.698, 3.577, 9.932], [8.307, 6.558, 8.295], [2.994, 7.885, 6.018], [3.87, 8.165, 9.975], [2.905, 0.593, 10.118], [3.666, 4.551, 14.419], [8.932, 0.849, 6.834], [0.017, 3.733, 14.142], [9.318, 9.075, 5.517], [3.603, 5.219, 7.096], [0.397, 2.699, 7.087], [4.455, 2.186, 7.482], [5.073, 0.924, 6.645], [4.727, 4.752, 10.614], [9.662, 2.584, 10.879], [5.297, 2.321, 8.881], [10.45, 8.149, 7.624], [1.056, 3.74, 8.196], [4.529, 7.092, 12.12], [9.045, 8.014, 8.454], [8.076, 9.159, 7.876], [2.047, 5.176, 24.292], [3.728, 9.309, 18.703], [9.043, 5.176, 24.289], [8.919, 7.928, 18.964], [0.53, 3.787, 18.716], [3.927, 5.53, 20.206], [7.353, 6.718, 18.417], [7.256, 0.274, 20.277], [9.036, 2.366, 24.348], [2.042, -0.075, 24.298], [0.294, 1.217, 23.926], [0.298, -0.036, 22.342], [6.374, 0.539, 16.467], [9.049, 9.054, 22.829], [9.048, -0.073, 24.3], [0.293, 2.69, 22.54], [3.795, 6.465, 23.924], [8.993, 1.393, 20.444], [7.341, 9.19, 19.157], [5.544, 7.615, 24.351], [7.266, 5.407, 20.167], [5.54, -0.075, 24.285], [2.178, 7.874, 18.686], [7.302, -0.042, 22.342], [2.046, 3.803, 22.821], [7.166, 3.96, 18.654], [9.062, 4.021, 20.478], [2.011, 9.372, 20.739], [5.373, 2.694, 18.907], [5.383, 9.351, 20.67], [9.04, 3.801, 22.822], [7.281, 5.212, 22.342], [8.912, 2.711, 18.805], [3.644, 0.132, 20.209], [5.269, 0.186, 14.9], [5.538, 3.805, 22.825], [2.047, 2.367, 24.349], [5.673, 6.631, 20.441], [2.045, 7.618, 24.35], [2.094, 4.057, 20.735], [4.045, 6.79, 18.561], [5.477, 1.315, 20.353], [7.299, 7.936, 22.539], [9.324, 9.23, 20.6], [5.54, 5.173, 24.303], [0.139, 6.761, 18.616], [3.783, -0.044, 22.337], [5.862, 9.181, 17.092], [5.545, 9.047, 22.821], [5.537, 2.366, 24.349], [2.073, 6.48, 20.24], [3.796, 7.932, 22.532], [5.467, 2.298, 16.883], [3.79, 1.216, 23.918], [0.255, 5.418, 20.188], [3.792, 2.68, 22.524], [5.532, 4.062, 20.638], [7.294, 6.465, 23.926], [0.298, 7.936, 22.529], [0.299, 5.213, 22.337], [7.287, 2.686, 22.53], [0.274, 0.158, 20.272], [0.298, 6.469, 23.92], [2.046, 9.053, 22.823], [3.799, 5.209, 22.34], [5.534, 8.211, 18.91], [0.671, 0.263, 16.0], [8.983, 6.525, 20.496], [7.29, 1.219, 23.92], [9.05, 7.615, 24.352], [3.718, 4.061, 18.778], [10.195, 1.134, 18.302], [9.159, 8.165, 10.036], [8.918, 2.56, 14.791], [9.432, 9.418, 14.631], [8.038, 1.014, 15.434], [9.344, 9.201, 17.262], [2.958, 1.396, 15.253], [0.86, 5.241, 16.41], [6.452, 4.8, 16.278], [5.997, 0.351, 12.524], [3.531, 1.62, 18.715], [8.972, 3.308, 16.462], [2.03, 7.453, 16.84], [2.458, 4.735, 13.311], [1.826, 1.478, 20.409], [3.861, 8.251, 15.348], [2.189, 2.939, 19.296], [7.441, 3.344, 13.879], [7.278, 1.388, 18.492]]}, "run_times": ["melt and quench of 2 cells with the learned potential PET-MAD, 64 runs (162 atoms): 2,388 to 5,431 s each on 4 vCPUs (AMD EPYC, Intel Xeon).", "r²SCAN relaxation, 127 runs (162 atoms): 102 to 823 s each on 16 vCPUs (AMD EPYC, Intel Xeon).", "HSE06 single point, 4 runs (162 atoms): 502 to 1,070 s each on 16 vCPUs (AMD EPYC, Intel Xeon)."]}